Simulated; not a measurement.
{"material": "amorphous SiO₂/largely crystalline HfO₂ with an oxide layer of 50% Sn and 50% Te", "family": "dipole layers between amorphous silica and largely crystalline hafnia", "design": {"dopant": "Sn", "codopant": "Te", "share": 50}, "added_cations_1e14_per_cm2": {"Sn": 3.63, "Te": 3.63}, "method": "Learned potentials made this structure. NEP89 quenched the two films, and PET-MAD relaxed them, and then, with every mass set to 25 u, melted the middle of the stack at 5000 K, held it at 3200 K for 4.5 ps, cooled it to 1400 K in 9 ps and then to 100 K, and relaxed it. r²SCAN at 500 eV (PAW, Γ point, dipole correction) then relaxed it for up to 12 steps, towards 0.12 eV/Å. Atoms tagged 0 stayed where the potentials put them, and those tagged 2 moved as one body. The undoped stacks' and crystalline oxides' values were calculated beforehand in the DFT code, with the same PAW files. A threshold shift is the vacuum step of a blank, which is the same stack with a layer of HfO₂, less this stack's.", "check_against_measurements": "This method missed its check: for six elements, differences between mean shifts were 0.32 V off, where 0.25 was allowed and predicting no change gives 0.44. That supports a large change's direction, and not its size. The other quantities are unchecked. No measured shift was compared for Sn. No measured shift was compared for Te.", "limits": "There is no silicon channel, gate metal or fixed charge, and the layer was put at the interface by hand. The potentials have no explicit long-range electrostatics. PET-MAD's energies favour large dipoles more than r²SCAN's do, so it probably exaggerates differences between layers. The slab's free faces can set its gap. The melt's height is fixed by an assumed volume for each oxide, which the added thickness mostly repeats.", "note": "This is one small glass. Its step scatters from glass to glass by 0.6 to 1.2 V, depending on the layer, so only the mean of many is a prediction. A state's shares are as the DFT code divides it among the atoms, and another division would give other shares.", "zero_of_the_shifts": "The blank only adds HfO₂ to HfO₂, which should shift nothing, yet its vacuum step lies 0.26 ± 0.05 V from that of the stack with no layer, for an unknown cause. So the zero of these shifts is unsure by about that much, and those from the blank were mostly more negative than the measured ones.", "threshold_shift_of_all_cells_V": {"mean": -0.39, "standard_error": 0.078, "cells": 126, "mean_from_the_stack_with_no_layer": -0.134}, "r2SCAN": {"vacuum_step_hafnia_less_silica_eV": -0.401, "slab_gap_eV": 2.928, "highest_filled_state_shares": {"O": 0.95, "Si": 0.0, "Hf": 0.04, "Sn": 0.01, "Te": 0.01}, "lowest_empty_state_shares": {"O": 0.57, "Si": 0.02, "Hf": 0.03, "Sn": 0.31, "Te": 0.07}, "threshold_shift_V": -0.55, "largest_force_left_eV_per_angstrom": 0.063, "dopants": {"Sn": {"effective_coordination_number": 4.61, "oxygen_bond_angstrom": 2.006, "share_of_its_oxygens_on_Si": 0.27, "share_of_its_oxygens_on_Hf": 0.47}, "Te": {"effective_coordination_number": 3.13, "oxygen_bond_angstrom": 1.9, "share_of_its_oxygens_on_Si": 0.15, "share_of_its_oxygens_on_Hf": 0.69}}, "Si_O_Si_bridges": 45, "oxygens_on_one_Si": 6, "O_O_bonds": 0}, "structure_from_the_learned_potentials": {"cell_angstrom": [10.5, 10.5, 30.0], "elements": "O O O O Si O O Si O O O Si O O Si O O Si O O O O O O O O O O Si O Si O Si O O Si O Si O O O O Si O Si O O Si O O Si Si Si O O Si O O O O O Si Si O Si Si O Si Si Si O O O O O O O O O O Hf Hf Hf Hf Hf O Hf O O Hf Hf O O O O O O O O Hf O O O Hf Hf O Hf O O Hf Hf O Hf O O Hf O O O O O O Hf O O Hf Hf Hf O O Hf Hf Hf O Hf O O O O O O O O O Sn O Sn Sn Sn O Te O O O O O O O O O O O Te O Te O O Te", "tags": "010000101011000010001100101101100111011101101010101010001111111000110110212121212221211122121222221122121221111222212111122112112111222211111221111111111111111111111111", "positions_angstrom": [[1.927, 1.31, 7.88], [9.208, 0.595, 12.001], [3.949, 4.829, 6.108], [0.362, 1.265, 5.759], [1.901, 1.433, 6.247], [4.692, 8.739, 5.624], [6.38, 6.44, 12.402], [2.369, 4.428, 6.238], [0.932, 1.402, 12.813], [0.579, 6.617, 7.682], [0.743, 6.142, 12.296], [4.936, 5.789, 12.872], [9.398, 4.539, 7.459], [5.057, 4.369, 8.309], [8.849, 8.543, 6.304], [2.846, 0.21, 5.732], [0.672, 9.358, 12.255], [0.757, 1.27, 8.996], [10.086, 7.746, 5.583], [2.122, 8.178, 6.103], [6.896, 1.257, 11.186], [8.741, 5.553, 11.706], [7.41, 8.107, 5.671], [7.438, 3.297, 8.685], [5.124, 2.67, 10.033], [5.612, 6.641, 6.918], [4.81, 8.01, 9.894], [2.348, 8.234, 10.653], [5.364, 5.053, 6.878], [10.435, 3.718, 12.068], [3.822, 2.908, 12.809], [6.166, 9.104, 7.742], [8.04, 3.655, 7.208], [2.532, 3.255, 11.899], [0.102, 5.144, 9.804], [8.751, 8.321, 9.478], [9.86, 1.13, 8.191], [10.427, 0.099, 12.965], [4.472, 1.521, 12.203], [0.829, 2.37, 10.145], [2.357, 2.89, 5.685], [8.188, 9.774, 9.934], [7.336, 6.082, 11.128], [6.804, 4.389, 6.397], [1.063, 2.607, 11.732], [1.598, 4.3, 7.694], [4.293, 8.912, 12.417], [5.981, 8.136, 6.435], [7.179, 9.436, 12.351], [1.528, 5.65, 5.484], [5.327, 1.291, 10.809], [9.491, 1.085, 6.604], [6.068, 3.786, 9.395], [8.904, 10.156, 6.153], [3.611, 9.394, 7.93], [0.962, 7.053, 6.165], [4.856, 4.166, 12.779], [10.211, 8.089, 10.157], [7.697, 7.22, 10.048], [0.987, 10.357, 9.799], [6.501, 4.897, 10.452], [7.867, 10.48, 11.361], [3.828, 7.921, 11.217], [8.875, 8.168, 7.878], [4.966, 9.235, 8.821], [0.256, 5.11, 8.197], [3.845, 6.415, 11.856], [10.273, 5.19, 11.377], [3.306, 9.262, 6.331], [0.942, 9.016, 10.696], [5.017, 0.055, 9.814], [8.444, 2.309, 6.384], [2.653, 6.524, 24.454], [9.931, 10.29, 14.446], [2.649, 1.275, 24.457], [9.112, 1.96, 19.002], [6.151, 8.964, 24.513], [9.694, 0.253, 20.928], [4.398, 1.314, 22.503], [6.405, 7.541, 19.936], [9.652, 5.153, 22.983], [4.402, 2.568, 24.087], [0.902, 7.816, 24.085], [8.711, 3.34, 17.703], [7.9, 7.817, 24.084], [9.924, 4.828, 17.046], [0.652, 7.108, 20.476], [0.735, 9.014, 19.671], [7.9, 1.317, 22.502], [0.902, 2.566, 24.085], [0.958, 0.792, 19.994], [2.652, 8.965, 24.516], [2.16, 6.149, 14.868], [0.903, 4.038, 22.696], [0.897, 1.316, 22.501], [2.652, 3.716, 24.514], [9.65, 6.521, 24.455], [7.899, 6.567, 22.5], [3.092, 7.658, 17.1], [4.402, 6.787, 20.357], [6.15, 6.524, 24.455], [9.652, 3.712, 24.508], [2.616, 7.688, 20.376], [2.654, 10.403, 22.988], [2.445, 8.9, 18.586], [6.151, 1.275, 24.457], [6.151, 5.153, 22.984], [8.216, 7.185, 16.686], [7.746, 4.788, 18.868], [7.923, 6.148, 20.358], [4.606, 1.16, 20.219], [7.901, 9.29, 22.697], [6.151, 10.404, 22.987], [9.652, 8.961, 24.508], [6.152, 3.715, 24.511], [6.164, 1.024, 16.373], [4.399, 6.565, 22.498], [5.982, 5.214, 20.759], [4.124, 5.529, 18.743], [4.312, 2.013, 16.677], [3.987, 2.969, 19.39], [4.401, 4.038, 22.697], [4.401, 7.815, 24.085], [6.09, 0.032, 20.937], [5.469, 0.355, 18.319], [7.902, 2.568, 24.085], [7.907, 0.958, 20.309], [3.63, 5.983, 16.374], [4.401, 9.288, 22.698], [2.694, 5.221, 20.908], [2.344, 4.287, 19.231], [5.771, 3.999, 18.939], [9.653, 10.403, 22.985], [0.905, 9.289, 22.698], [2.652, 5.153, 22.984], [7.901, 4.04, 22.696], [1.217, 2.733, 19.557], [5.608, 5.557, 16.812], [7.789, 9.809, 19.17], [2.039, 0.3, 18.266], [2.765, 0.329, 20.806], [9.652, 1.271, 24.458], [0.9, 6.564, 22.5], [6.352, 2.439, 20.121], [5.769, 9.201, 13.685], [4.88, 6.267, 14.454], [9.034, 8.916, 15.641], [6.855, 6.287, 15.495], [9.974, 6.686, 17.631], [7.826, 4.816, 14.577], [8.212, 2.971, 14.247], [9.74, 5.479, 20.957], [6.749, 2.859, 17.433], [4.422, 8.75, 19.319], [7.716, 10.292, 16.316], [9.239, 7.316, 19.381], [5.116, 10.329, 15.099], [1.131, 6.076, 18.788], [9.947, 7.425, 14.395], [3.274, 2.837, 14.345], [9.112, 2.558, 15.829], [0.082, 8.416, 16.887], [0.424, 5.863, 14.224], [2.65, 4.14, 16.908], [2.641, 2.358, 16.1], [7.104, 8.079, 14.651], [6.601, 2.152, 14.659], [6.242, 8.968, 18.503]]}, "structure_after_r2SCAN": {"cell_angstrom": [10.5, 10.5, 30.0], "elements": "O O O O Si O O Si O O O Si O O Si O O Si O O O O O O O O O O Si O Si O Si O O Si O Si O O O O Si O Si O O Si O O Si Si Si O O Si O O O O O Si Si O Si Si O Si Si Si O O O O O O O O O O Hf Hf Hf Hf Hf O Hf O O Hf Hf O O O O O O O O Hf O O O Hf Hf O Hf O O Hf Hf O Hf O O Hf O O O O O O Hf O O Hf Hf Hf O O Hf Hf Hf O Hf O O O O O O O O O Sn O Sn Sn Sn O Te O O O O O O O O O O O Te O Te O O Te", "tags": "010000101011000010001100101101100111011101101010101010001111111000110110212121212221211122121222221122121221111222212111122112112111222211111221111111111111111111111111", "positions_angstrom": [[1.927, 1.31, 7.88], [9.269, 0.582, 11.94], [3.949, 4.829, 6.108], [0.362, 1.265, 5.759], [1.901, 1.433, 6.247], [4.692, 8.739, 5.624], [6.412, 6.44, 12.367], [2.369, 4.428, 6.238], [1.013, 1.393, 12.718], [0.579, 6.617, 7.682], [0.819, 6.139, 12.28], [4.971, 5.778, 12.849], [9.398, 4.539, 7.459], [5.057, 4.369, 8.309], [8.849, 8.543, 6.304], [2.846, 0.21, 5.732], [0.75, 9.334, 12.192], [0.757, 1.27, 8.996], [10.086, 7.746, 5.583], [2.122, 8.178, 6.103], [6.961, 1.275, 11.112], [8.79, 5.534, 11.674], [7.41, 8.107, 5.671], [7.438, 3.297, 8.685], [5.137, 2.651, 10.009], [5.612, 6.641, 6.918], [4.835, 7.977, 9.85], [2.383, 8.191, 10.571], [5.364, 5.053, 6.878], [10.522, 3.729, 12.045], [3.876, 2.883, 12.781], [6.166, 9.104, 7.742], [8.04, 3.655, 7.208], [2.627, 3.249, 11.808], [0.125, 5.145, 9.793], [8.774, 8.31, 9.474], [9.86, 1.13, 8.191], [10.52, 0.094, 12.872], [4.545, 1.502, 12.189], [0.846, 2.391, 10.109], [2.357, 2.89, 5.685], [8.221, 9.768, 9.901], [7.38, 6.061, 11.112], [6.804, 4.389, 6.397], [1.147, 2.625, 11.684], [1.598, 4.3, 7.694], [4.322, 8.844, 12.365], [5.981, 8.136, 6.435], [7.197, 9.457, 12.298], [1.528, 5.65, 5.484], [5.377, 1.283, 10.793], [9.491, 1.085, 6.604], [6.07, 3.783, 9.392], [8.904, 10.156, 6.153], [3.611, 9.394, 7.93], [0.962, 7.053, 6.165], [4.902, 4.154, 12.802], [10.241, 8.07, 10.124], [7.727, 7.201, 10.032], [1.007, 10.348, 9.768], [6.525, 4.876, 10.456], [7.909, 10.487, 11.32], [3.849, 7.861, 11.165], [8.875, 8.168, 7.878], [4.966, 9.235, 8.821], [0.256, 5.11, 8.197], [3.882, 6.355, 11.796], [10.339, 5.211, 11.373], [3.306, 9.262, 6.331], [0.988, 8.986, 10.637], [5.041, 0.037, 9.818], [8.444, 2.309, 6.384], [3.076, 6.467, 24.139], [10.05, 10.255, 14.341], [3.072, 1.217, 24.142], [9.466, 1.953, 18.601], [6.574, 8.907, 24.198], [10.076, 0.233, 20.602], [4.821, 1.257, 22.188], [6.856, 7.455, 19.576], [10.075, 5.096, 22.667], [4.824, 2.51, 23.772], [1.325, 7.759, 23.769], [9.018, 3.319, 17.31], [8.323, 7.76, 23.769], [10.196, 4.901, 16.631], [1.097, 7.08, 20.169], [1.183, 9.016, 19.346], [8.323, 1.26, 22.187], [1.324, 2.509, 23.77], [1.326, 0.795, 19.742], [3.075, 8.907, 24.201], [2.177, 6.223, 14.969], [1.326, 3.981, 22.381], [1.32, 1.258, 22.186], [3.074, 3.658, 24.199], [10.073, 6.464, 24.14], [8.321, 6.509, 22.185], [3.516, 7.792, 16.974], [4.817, 6.769, 20.09], [6.572, 6.466, 24.139], [10.074, 3.655, 24.193], [3.033, 7.686, 20.113], [3.076, 10.346, 22.672], [2.979, 9.071, 18.463], [6.574, 1.217, 24.142], [6.574, 5.096, 22.668], [8.38, 7.164, 16.635], [8.125, 4.744, 18.524], [8.348, 6.061, 20.054], [5.036, 1.19, 19.961], [8.324, 9.232, 22.382], [6.574, 10.346, 22.672], [10.075, 8.904, 24.193], [6.575, 3.658, 24.196], [6.338, 1.02, 16.141], [4.822, 6.507, 22.182], [6.374, 5.17, 20.436], [4.414, 5.558, 18.469], [4.553, 2.056, 16.462], [4.359, 2.986, 19.145], [4.824, 3.98, 22.382], [4.824, 7.758, 23.769], [6.527, 0.036, 20.633], [5.732, 0.324, 18.081], [8.324, 2.51, 23.77], [8.307, 0.963, 19.976], [3.826, 6.026, 16.317], [4.824, 9.23, 22.383], [3.075, 5.234, 20.624], [2.679, 4.247, 18.996], [6.111, 4.014, 18.604], [10.076, 10.345, 22.67], [1.328, 9.232, 22.383], [3.074, 5.095, 22.669], [8.324, 3.982, 22.38], [1.544, 2.727, 19.361], [5.84, 5.396, 16.619], [8.157, 9.808, 18.84], [2.401, 0.427, 17.949], [3.185, 0.221, 20.434], [10.074, 1.213, 24.142], [1.323, 6.506, 22.185], [6.752, 2.431, 19.778], [5.808, 9.095, 13.62], [4.922, 6.32, 14.404], [9.16, 8.87, 15.479], [7.088, 6.25, 15.395], [10.297, 6.718, 17.378], [7.902, 4.776, 14.376], [8.27, 2.975, 13.897], [10.167, 5.395, 20.631], [7.065, 2.833, 17.112], [4.916, 8.75, 19.229], [7.861, 10.266, 16.09], [9.659, 7.316, 19.173], [5.199, 10.282, 14.99], [1.499, 6.028, 18.46], [9.918, 7.194, 14.349], [3.231, 2.75, 14.261], [9.315, 2.596, 15.392], [0.256, 8.462, 16.617], [0.538, 5.729, 14.221], [2.872, 4.086, 16.787], [2.809, 2.269, 16.086], [7.219, 8.03, 14.545], [6.733, 2.091, 14.392], [6.617, 8.939, 18.241]]}, "run_times": ["melt and quench of 2 cells with the learned potential PET-MAD, 64 runs (168 atoms): 2,907 to 5,144 s each on 4 vCPUs (AMD EPYC).", "r²SCAN relaxation, 128 runs (168 atoms): 144 to 926 s each on 16 vCPUs (AMD EPYC, Intel Xeon).", "HSE06 single point, 4 runs (168 atoms): 432 to 620 s each on 16 vCPUs (AMD EPYC)."]}